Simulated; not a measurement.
{"formula": "MgFe2O4", "space_group": "Imma", "property": "magnetic ground state among collinear orders", "method": {"name": "r²SCAN+U (U = 2.5 eV on Fe)", "program": "dft", "known_error": "On oxides and halides with a U in our tests, it told rightly whether a magnet has a net moment or is an antiferromagnet in 158 of 184, missed measured ordered moments by 0.3 μB on average, and gave an order to 10 of 11 that really have none. Its competing phases and elements may have used any of our builds. Put on one zero, their energies agreed within 0.13 meV per atom in nine of ten, but about one magnetic run in fifty ended in another state."}, "notes": ["The moments are spins alone, and a site's is that within a sphere whose radius is about 0.4 of its atom's shortest bond.", "A label such as Fe1 counts that element's sites, in the structure's order.", "In our tests on oxides, the gap in r²SCAN with a U missed measured ones by 0.5 eV on average, and was about as often too wide as too narrow."], "caution": "Some of these results are doubtful; see the notes after them.", "structure": {"cell": {"a": 5.928, "b": 5.93, "c": 8.367}, "sites": [["Mg", "4a", 0, 0, 0], ["Fe", "4c", 0.25, 0.25, 0.25], ["Fe", "4e", 0, 0.25, 0.6194], ["O", "8h", 0, 0.0133, 0.2483], ["O", "8i", 0.2406, 0.25, 0.0117]], "relaxed_in": "r²SCAN+U (U = 2.5 eV on Fe)", "starting_structure": "a calculated one from the Materials Project"}, "values": {"magnetic_order": "ferrimagnetic", "kind_of_order_is_decided_in_this_method": true, "net_moment_μB_per_formula_unit": 0.0, "site_moments_μB": {"Fe1": 3.94, "Fe2": -3.78, "O1": 0.05, "O2": -0.05}, "list_of_orders": [{"order": "the ground state's order (spins opposed in none of the Fe1–Fe1 pairs at 2.98 Å, all of the Fe1–Fe2 pairs at 3.44 Å, all at 3.51 Å and none of the Fe2–Fe2 pairs at 3.58 Å)", "energy_meV_per_magnetic_atom": -201}, {"order": "spins opposed in none of the Fe1–Fe1 pairs at 2.98 Å, all of the Fe1–Fe2 pairs at 3.44 Å, half at 3.51 Å and half of the Fe2–Fe2 pairs at 3.58 Å", "energy_meV_per_magnetic_atom": -151}, {"order": "spins opposed in none of the Fe1–Fe1 pairs at 2.98 Å, none of the Fe1–Fe2 pairs at 3.44 Å, all at 3.51 Å and all of the Fe2–Fe2 pairs at 3.58 Å", "energy_meV_per_magnetic_atom": -132}, {"order": "spins opposed in all of the Fe1–Fe1 pairs at 2.98 Å, half of the Fe1–Fe2 pairs at 3.44 Å, half at 3.51 Å and none of the Fe2–Fe2 pairs at 3.58 Å", "energy_meV_per_magnetic_atom": -111}, {"order": "parallel spins", "energy_meV_per_magnetic_atom": 0}]}, "measured": ["Measured on MgFe2O4 (spinel, Fd-3m): saturation moment per atom 0.157 μB (0 K).", "Measured on MgFe2O4 (spinel, Fd-3m): saturation moment per atom 0.157 μB."], "ground_state": {"method": "r²SCAN+U", "program": "dft", "energy_above_hull_meV_per_atom": 0}, "notes_on_the_results": {"notes": ["By their coarse meshes of k-points, the list's energies can be several meV off.", "Spins are parallel out to 2.96 Å, and opposed in all of the Fe1–Fe2 pairs at 3.43 Å and in all at 3.49 Å.", "This is the lowest state found from 13 collinear starts. The list's distances and energies, per Fe, are from rougher runs with fewer k-points, on the structure relaxed from parallel spins. With the two compared states relaxed and with the full k-points, this state lies 211 meV per Fe below parallel spins. The list leaves out further states, from −108 up."]}}